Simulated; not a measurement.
{"formula": "CuTiSn2S5", "space_group": "Cmc2_1", "property": "phonon spectrum", "method": {"name": "harmonic phonons by finite displacements in r²SCAN+rVV10", "program": "Our DFT code for the forces and phonopy 4.13 for the interpolation, with our own scripts for the force constants and sums", "known_error": "In our tests of r²SCAN, 11 of 136 crystals with a measured structure had an imaginary mode, and in 7 crystals whose lowest mode was at 20i to 73i cm⁻¹, VASP's lay within 9 cm⁻¹ of it."}, "notes": ["The force constants are from frozen waves at 6 distinct wavevectors, on a superlattice that is at least 7 Å across.", "The electrons are smeared by 0.15 eV, which weakens any anomaly that comes from the Fermi surface.", "The zone's boundary is listed only where a wave doubles the cell.", "In a metal an imaginary mode can depend on the functional: in our test on a compound without moments, one of about 70i cm⁻¹ in r²SCAN was a real 75 in PBEsol.", "The k-points can move a metal's low modes far: in our tests a denser mesh raised one by half in one metal, and made a large imaginary one real in another.", "The dispersion's lines are in the reciprocal axes of the conventional cell, and run from Γ up to the wave that doubles the primitive cell. A point with * is interpolated, which is least sure for the lowest branches, and can make a real mode imaginary. On a superlattice under 10 Å across, a low mode with * can be off by half or more, as one was in our test of HfVGe.", "A negative frequency is an imaginary one.", "Wavevectors q are in the reciprocal axes of the conventional cell. After ≡ comes the shortest equivalent one.", "The values leave out spin–orbit coupling."], "caution": "Some of these results are doubtful; see the notes after them.", "structure": {"cell": {"a": 3.623, "b": 16.453, "c": 12.204}, "sites": [["Cu", "4a", 0, 0.0812, 0], ["Ti", "4a", 0, 0.2918, 0.4323], ["Sn", "4a", 0, 0.3841, 0.795], ["Sn", "4a", 0, 0.3983, 0.17], ["S", "4a", 0, 0.0181, 0.1652], ["S", "4a", 0, 0.1372, 0.4399], ["S", "4a", 0, 0.2116, 0.06], ["S", "4a", 0, 0.225, 0.7873], ["S", "4a", 0, 0.4345, 0.3901]], "relaxed_in": "r²SCAN+rVV10", "starting_structure": "a calculated one from the Alexandria database"}, "values": {"has_imaginary_modes": true, "most_imaginary_frequency_cm-1": -41, "most_imaginary_at": "q = (1, 0, 0) ≡ (0, 1, 0)", "highest_frequency_cm-1": 359, "optical_frequencies_at_gamma_cm-1": [36, 37, 37, 55, 56, 58, 62, 66, 72, 74, 75, 86, 99, 105, 111, 113, 115, 118, 138, 147, 148, 149, 156, 171, 177, 180, 191, 218, 222, 237, 242, 244, 245, 251, 252, 260, 261, 265, 272, 274, 274, 280, 284, 288, 288, 291, 298, 323, 328, 346, 357], "frequencies_at_zone_boundary_cm-1": {"q = (1, 0, 0) ≡ (0, 1, 0)": [-41, 22, 34, 38, 38, 47, 47, 50, 52, 61, 73, 73, 77, 78, 91, 107, 109, 112, 112, 118, 119, 135, 146, 146, 154, 166, 168, 169, 175, 181, 211, 212, 237, 241, 242, 249, 250, 252, 252, 261, 263, 267, 272, 275, 286, 286, 288, 288, 294, 298, 330, 330, 348, 359], "q = (1, 0, 1/2) ≡ (0, 1, 1/2)": [-24, -24, 40, 40, 45, 45, 48, 48, 53, 53, 73, 73, 79, 79, 98, 98, 110, 110, 115, 115, 127, 127, 149, 149, 157, 157, 168, 168, 178, 178, 212, 212, 239, 239, 245, 245, 251, 251, 257, 257, 265, 265, 274, 274, 286, 286, 288, 288, 296, 296, 330, 330, 354, 354], "q = (0, 0, 1/2)": [23, 23, 26, 26, 40, 40, 56, 56, 56, 56, 71, 71, 73, 73, 91, 91, 104, 104, 115, 115, 129, 129, 149, 149, 159, 159, 174, 174, 178, 178, 219, 219, 239, 239, 245, 245, 251, 251, 260, 260, 270, 270, 275, 275, 281, 281, 288, 288, 294, 294, 327, 327, 352, 352], "q = (1/2, 1/2, 0)": [25, 26, 50, 51, 61, 64, 81, 84, 91, 92, 101, 106, 108, 112, 121, 122, 133, 133, 135, 136, 168, 169, 181, 186, 194, 196, 207, 209, 211, 213, 227, 231, 234, 237, 247, 248, 253, 256, 262, 263, 268, 270, 276, 279, 285, 289, 289, 291, 318, 319, 323, 325, 340, 340], "q = (1/2, 1/2, 1/2)": [25, 25, 51, 51, 62, 62, 83, 83, 91, 91, 103, 103, 111, 111, 121, 121, 133, 133, 136, 136, 169, 169, 185, 185, 193, 193, 209, 209, 212, 212, 230, 230, 234, 234, 248, 248, 256, 256, 264, 264, 269, 269, 274, 274, 288, 288, 290, 290, 318, 318, 324, 324, 340, 340]}, "dispersion_cm-1": {"(ζ, 0, 0)": {"ζ = 0": [0, 0, 0, 36, 37, 37, 55, 56, 58, 62, 66, 72, 74, 75, 86, 99, 105, 111, 113, 115, 118, 138, 147, 148, 149, 156, 171, 177, 180, 191, 218, 222, 237, 242, 244, 245, 251, 252, 260, 261, 265, 272, 274, 274, 280, 284, 288, 288, 291, 298, 323, 328, 346, 357], "ζ = 1/2*": [23, 29, 50, 51, 60, 64, 82, 83, 91, 92, 102, 105, 108, 112, 122, 122, 132, 134, 134, 137, 167, 170, 184, 186, 191, 198, 206, 206, 213, 214, 228, 231, 233, 235, 248, 248, 255, 255, 261, 266, 267, 269, 275, 281, 286, 287, 289, 291, 318, 319, 323, 325, 339, 341], "ζ = 1": [-41, 22, 34, 38, 38, 47, 47, 50, 52, 61, 73, 73, 77, 78, 91, 107, 109, 112, 112, 118, 119, 135, 146, 146, 154, 166, 168, 169, 175, 181, 211, 212, 237, 241, 242, 249, 250, 252, 252, 261, 263, 267, 272, 275, 286, 286, 288, 288, 294, 298, 330, 330, 348, 359]}, "(0, ζ, 0)": {"ζ = 0": [0, 0, 0, 36, 37, 37, 55, 56, 58, 62, 66, 72, 74, 75, 86, 99, 105, 111, 113, 115, 118, 138, 147, 148, 149, 156, 171, 177, 180, 191, 218, 222, 237, 242, 244, 245, 251, 252, 260, 261, 265, 272, 274, 274, 280, 284, 288, 288, 291, 298, 323, 328, 346, 357], "ζ = 1/2*": [-20, 21, 21, 31, 39, 40, 52, 54, 57, 64, 64, 72, 74, 80, 91, 102, 106, 112, 115, 117, 118, 138, 143, 146, 153, 160, 171, 175, 180, 181, 216, 218, 237, 242, 243, 248, 250, 252, 253, 260, 264, 271, 272, 274, 282, 288, 288, 288, 292, 297, 327, 329, 347, 358], "ζ = 1": [-41, 22, 34, 38, 38, 47, 47, 50, 52, 61, 73, 73, 77, 78, 91, 107, 109, 112, 112, 118, 119, 135, 146, 146, 154, 166, 168, 169, 175, 181, 211, 212, 237, 241, 242, 249, 250, 252, 252, 261, 263, 267, 272, 275, 286, 286, 288, 288, 294, 298, 330, 330, 348, 359]}, "(0, 0, ζ)": {"ζ = 0": [0, 0, 0, 36, 37, 37, 55, 56, 58, 62, 66, 72, 74, 75, 86, 99, 105, 111, 113, 115, 118, 138, 147, 148, 149, 156, 171, 177, 180, 191, 218, 222, 237, 242, 244, 245, 251, 252, 260, 261, 265, 272, 274, 274, 280, 284, 288, 288, 291, 298, 323, 328, 346, 357], "ζ = 1/4*": [11, 14, 25, 33, 34, 39, 55, 56, 56, 63, 66, 73, 74, 75, 87, 99, 100, 108, 112, 117, 122, 134, 148, 149, 152, 160, 169, 177, 180, 186, 218, 221, 237, 241, 244, 245, 251, 252, 260, 261, 267, 271, 274, 274, 280, 283, 288, 288, 292, 296, 325, 328, 348, 355], "ζ = 1/2": [23, 23, 26, 26, 40, 40, 56, 56, 56, 56, 71, 71, 73, 73, 91, 91, 104, 104, 115, 115, 129, 129, 149, 149, 159, 159, 174, 174, 178, 178, 219, 219, 239, 239, 245, 245, 251, 251, 260, 260, 270, 270, 275, 275, 281, 281, 288, 288, 294, 294, 327, 327, 352, 352]}}, "density_of_states": {"bin_width_cm-1": 20, "percent_of_modes": [0, 4, 6, 6, 7, 8, 6, 3, 5, 7, 5, 4, 11, 10, 8, 4, 5, 2], "percent_imaginary": 0.3}, "mean_frequency_cm-1": null, "zero_point_energy_meV_per_atom": null, "vibrational_entropy_J_per_K_mol_atoms": null, "isochoric_heat_capacity_J_per_K_mol_atoms": null}, "ground_state": {"method": "r²SCAN+rVV10", "program": "our DFT code", "energy_above_hull_meV_per_atom": 79, "magnetic_order": "none"}, "notes_on_the_results": {"notes": ["The imaginary modes weren't calculated again with more k-points, although too few can make one where the bands are steep.", "There are imaginary modes at 2 of the 6 wavevectors that were calculated. The lowest calculated mode is 41i cm⁻¹ at the zone-boundary point q = (1, 0, 0) ≡ (0, 1, 0). It has 61% of its kinetic energy on Sn and 36% on S. So the crystal, as calculated, would distort at 0 K, unless zero-point motion prevents it. Heat can make such a structure stable, which harmonic phonons can't show.", "The sums over the modes don't count as values, since they need every mode to be real. With every imaginary mode, which is 0.3% of all, taken as a real one of the same size, the sums over the zone give a mean frequency of 186 cm⁻¹, a zero-point energy of 34.5 meV per atom, and at 298 K an entropy of 33.2 and a heat capacity of 23.0 J/(K·mol of atoms).", "The remaining notes are on the crystal's structure and ground state.", "The crystal's relaxation moved far from the starting structure.", "The crystal's strongest bonds, judged by their lengths, formed layers before its relaxation, and now form a three-dimensional network."]}, "run_times": {"this_property": ["Our DFT code, r²SCAN+rVV10 single point, 145 runs: from 19 s (18 atoms, 128 k-points) to 2.4 min (36 atoms, 64 k-points) on 16 vCPUs, summing to 2.8 h.", "phonopy, phonon spectrum and thermal properties from given force constants (18 atoms): 2 s on 4 vCPUs (Intel Xeon).", "phonopy, phonon density of states from given force constants (18 atoms): 2 s on 4 vCPUs (Intel Xeon).", "phonopy, phonon dispersion from given force constants (18 atoms): 2 s on 4 vCPUs (Intel Xeon).", "Together these used 45 vCPU-hours."]}}